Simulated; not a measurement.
{"formula": "SrAlSiN3", "space_group": "P2_1", "property": "piezoelectric response", "method": {"name": "r²SCAN, from the Berry phases and stresses of strained cells, the Born charges and the vibrations at Γ, at 0 K", "program": "dft", "known_error": "In our tests of r²SCAN on three crystals like wurtzite, d₃₃ was 2 to 20% from the measured one, and a soft crystal's coefficients, or those whose electrons' and atoms' parts largely cancel, can be much further off."}, "notes": ["The coefficients are the independent ones of one domain, in Voigt's notation, with x along a and y in the plane of a and b. e is for a held strain, and d for a free crystal. Both change sign in the inverted crystal.", "The remaining notes are on the crystal's structure and ground state.", "The gap in r²SCAN is typically 20 to 30% too narrow, by our tests."], "caution": "Some of these results are doubtful; see the notes after them.", "structure": {"cell": {"a": 5.692, "b": 5.16, "c": 5.725, "beta": 119.35}, "sites": [["Sr", "2a", 0.1835, 0, 0.1891], ["Al", "2a", 0.4737, 0.982, 0.8266], ["Si", "2a", 0.1708, 0.4875, 0.5277], ["N", "2a", 0.1386, 0.1572, 0.6033], ["N", "2a", 0.2831, 0.5005, 0.2996], ["N", "2a", 0.3825, 0.6331, 0.8354]], "relaxed_in": "r²SCAN", "starting_structure": "a calculated one from the Materials Project"}, "values": {"largest_longitudinal_e_C_per_m2": 0.6, "largest_longitudinal_d_pC_per_N": 3.2, "largest_shear_d_pC_per_N": 7.4, "size_of_hydrostatic_d_pC_per_N": 1.0, "largest_longitudinal_g_mV_m_per_N": 30.3, "largest_thickness_coupling_k2_percent": 1.2, "largest_shear_thickness_coupling_k2_percent": 3.9, "largest_clamped_film_e31f_C_per_m2": 0.69, "largest_harvesting_figure_GPa": 4.5, "e_C_per_m2": {"e14": -0.25, "e16": 0.34, "e21": 0.3, "e22": 0.02, "e23": 0.2, "e25": -0.12, "e34": 0.27, "e36": -0.3}, "d_pC_per_N": {"d14": -3.4, "d16": 4.1, "d21": 0.7, "d22": -0.1, "d23": 0.5, "d25": -0.9, "d34": 3.5, "d36": -3.7}, "elastic_constants_GPa": {"C11": 310, "C12": 70.4, "C13": 128, "C22": 373, "C23": 90.2, "C33": 289, "C44": 94.6, "C55": 112, "C66": 98.1, "C15": -36.1, "C25": 27.9, "C35": 19.2, "C46": 16.9}}, "ground_state": {"method": "r²SCAN", "program": "dft", "energy_above_hull_meV_per_atom": 6, "magnetic_order": "none"}, "notes_on_the_results": {"notes": ["The longitudinal e is largest in size along (x, y, z) = (−0.62, 0.58, 0.52), at +0.60 C/m². Of that, +0.01 comes from the electrons with the atoms held, and +0.59 from the atoms' shifts, to which the vibration at 205 cm⁻¹ (52% Sr, 28% N and 11% Si, by kinetic energy) gives +0.32.", "A plate's most nearly longitudinal thickness vibration has a coupling k² of up to 1.2%, with the plate's normal along (x, y, z) = (−0.55, 0.62, 0.55). Along it, the static permittivity with the cell held is 11.6, and the stiffness against stretching is 285 GPa. A shear thickness vibration's k² is up to 3.9%, with the normal along (x, y, z) = (−0.73, 0.00, 0.68). Its motion is along (x, y, z) = (0.00, 1.00, 0.00), with an e of 0.59 C/m² in size and a stiffness at zero field of 79.7 GPa. The static permittivity along that normal is 11.9.", "In a film that its substrate holds in the plane, the transverse coefficient e₃₁,f, which is the charge on its faces for a stretch in the plane, is up to 0.69 C/m² in size, with the film's normal along (x, y, z) = (−0.65, 0.45, 0.61). With that normal, e₃₁,f is −0.69 C/m² for a stretch along (x, y, z) = (0.35, 0.89, −0.28), against −0.16 for one across that. Of the −0.69, +0.18 comes from the electrons with the atoms held, and −0.87 from the atoms' shifts, to which the vibration at 205 cm⁻¹ (52% Sr, 28% N and 11% Si, by kinetic energy) gives −0.49. The harvesting figure e₃₁,f²/ε is up to 4.5 GPa, with the normal along (x, y, z) = (−0.65, 0.45, 0.61), where the film's relative permittivity is 11.9.", "In size, the largest longitudinal d is 3.2 pC/N, along (x, y, z) = (−0.59, −0.59, 0.56). The largest voltage coefficient g of a plate with electrodes on its faces, which is d over the free crystal's permittivity, both along its normal, is 30.3 mV m/N, along (x, y, z) = (−0.59, −0.59, 0.55). The largest shear coefficient of any cut is 7.4 pC/N in size, with the field along (x, y, z) = (−0.73, 0.00, 0.68), and the shear in a plane that contains the field. The hydrostatic coefficient, which is the polarisation that an equal pressure on all sides gives, is 1.0 pC/N in size. For a field along the polar axis, in whichever sense gives the larger result, the least of the three principal strain coefficients is −0.1 pC/N. That is no further from zero than its error of 0.8 pC/N, so its sign isn't settled."]}, "run_times": {"this_property": ["r²SCAN DFPT Γ-point phonons, permittivity and Born charges with their ground state (12 atoms, 64 k-points, further k-points of its own for the field's response): 1.8 min on 4 vCPUs (Intel Xeon Platinum 8175M).", "r²SCAN single point with Berry-phase polarisation, 9 runs (12 atoms, 5×5×5 k-mesh): 10 to 18 s each on 4 vCPUs, summing to 2.2 min.", "Together these used 16 vCPU-minutes."]}}